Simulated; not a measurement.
{"property": "core-level binding energies and their shifts (XPS)", "surface": "bare GaAs(110)", "species": "What this step leaves on the surface.", "step": "Dissociative adsorption, on bare GaAs(110): WF₆ dissociates at its bond to F", "equation": "WF₆ → WF₅* + F*", "notation": "A star marks what is bound to the surface.", "molecules": ["WF₆, tungsten hexafluoride"], "structure_from": "r²SCAN+rVV10 in our DFT code relaxed it, after a search with a learned potential. In that functional the step's energy is -0.38 eV, where a negative one is downhill. That doesn't show that the step occurs, and the product may have lower forms.", "series": ["Core levels after a step on several surfaces: WF₆ dissociates at its bond to F, changing the surface"], "slab": "The slab was cut from the bulk crystal, with 5 atomic layers and a bare, relaxed back. The lowest 2 are held. Here its cell has 30 Ga, 30 As, W and 6 F in all, on 1.35 nm², which makes 0.74 of the added species per nm².", "definition": "A binding energy is the energy that takes one electron out of that atom's core shell, with the other electrons relaxed and the nuclei held, as in the main line of an X-ray photoelectron spectrum (XPS). It counts from the clean face's vacuum level, with the substrate's own lines held where they are on the clean face, as spectra are aligned in practice. A measured spectrum counts from the sample's Fermi level, and so lies several eV lower, so it's the distances between the lines here, the substrate's included, that compare with one. A shift is this line less the other, so that a positive one is a higher binding energy. Its initial-state part is the change in the depth of the shell's Kohn–Sham level without a hole, and its final-state part is the rest, which is negative where the hole is better screened. Satellites, multiplets and vibrations are left out.", "method": "Plane-wave PAW DFT in VASP 6.6.1, in r²SCAN, HSE06 and PBEsol, all on that one structure, with a cutoff of 450 eV, real-space projectors, Gaussian smearing of 0.05 eV, a shifted 2×2 mesh, and the Coulomb kernel cut off across the vacuum. The PAW files are Ga_d, As_GW, W_sv_GW and F. Each energy is the difference of two self-consistent total energies, with and without the hole (ΔSCF). The hole is spherical and has no spin, and the rest of the core is frozen. The runs have no spin. The electron leaves the slab. Our own classical correction turns the thin slab, with a hole in every cell, into a thick solid with one hole. It treats the hole as a charge in a layered dielectric (after Komsa and Pasquarello, Phys. Rev. Lett. 110, 095505, 2013), whose permittivity is the slab's own answer to a field in r²SCAN. With a hole the bands' fillings are held, with few or no empty bands, so VASP's warnings of too few bands and of their order are expected. The energy is minimised until a step gains under 3 meV, or for at most 16 steps (twice, if those still gain over 30), in PBEsol from the ground state's orbitals, and then in each other functional from the last one's. That aims at the state which grows out of the ground state, though where the hole pulls an empty level down, electrons can drift into it. HSE06 took one point of that mesh, plus r²SCAN's change from there to the whole mesh. Charges are Bader's, from critic2, and count the hole's own. They're only a rough guide to a shift, since a hole makes its atom's basin swell, and the border between two atoms of one element moves easily. So a species' gain of Bader electrons overstates what the hole draws from the slab, most of all where its atom is bonded to the surface. A bond here is a distance within about 0.4 Å of the sum of two covalent radii.", "scale": "The calculation gives only differences, so each functional is made to match one measured line of each element, which no shift depends on: W 4f7/2 at 31.4 eV from the Fermi level in tungsten (as given by the X-Ray Data Booklet), with HSE06 made to match r²SCAN on a smaller cell of it; F 1s at 694.31 eV in HF gas (as given by Beach, 1985); Ga 2p3/2 at 1116.4 eV from the Fermi level in gallium (as given by the X-Ray Data Booklet), with HSE06 made to match r²SCAN on GaMe3 gas instead; As 3d5/2 at 41.7 eV from the Fermi level in arsenic (as given by the X-Ray Data Booklet), with HSE06 made to match r²SCAN on AsH3 gas instead. ", "known_errors": "Our lab check was on bare and ended faces of Si, Ge, diamond and SiC, small organic molecules on Si and Ge, and bare III–V faces. r²SCAN missed 31 measured shifts between two lines of one element in one sample by 0.12 eV on average, or 25% of their mean size (HSE06 by 0.12 eV and PBEsol by 0.14 eV), and by 0.6 at most, and had the right sign in 24 of the 25 of 0.2 eV or more. It missed 6 distances between lines of unlike elements by 0.17 eV on average, or 0.06% (HSE06 by 0.16 eV and PBEsol by 0.24 eV), and by 0.3 at most. In a change of those from one species or surface to another it missed by 0.23 eV, or 25% of the changes' mean size. That met our own marks. It had no case like this one, with such a species on this sort of substrate, so these values' errors may be larger. A transition metal's own line in a compound is less sure: r²SCAN missed 6 measured shifts of Ti, Cr, Fe and Co between gases by 0.45 eV on average, or 18% (HSE06 by 0.30 eV). The scale of W, Ga and As is set in a metallic crystal, and carries over to other materials less well. On such scales r²SCAN's binding energies of gases were off from measurements by -0.1 to +0.1 eV for Sn, -1.2 to -0.3 eV for Ti, -1.1 to -0.3 eV for Cr, +0.3 to +0.4 eV for Fe and +0.2 to +0.9 eV for Co (at most 0.3%), and no other element was tested. A distance between such a line and another element's has that error too, and shifts between like compounds should be surer. On the molecules by which we chose the PAW files, r²SCAN's shifts differed on average from those of all-electron PySCF, whose whole core relaxes, by 0.07 eV for W (1%; 4 molecules; 0.03 eV in the final-state part alone), 0.03 eV for F (3%; 8 molecules; 0.01 eV in the final-state part alone), 0.04 eV for Ga (2%; 4 molecules; 0.29 eV in the final-state part alone) and 0.07 eV for As (3%; 3 molecules; 0.03 eV in the final-state part alone). In tests on a few insulators and semiconductors, a line moved by 0.03 eV on average and 0.16 at most with the holes twice as far apart, at the same coverage (21 holes, in PBEsol); by 0.03 eV on average and 0.10 at most with a thicker slab (9 holes, in PBEsol); by 0.01 eV on average and 0.08 at most with a finer k-mesh (15 holes, in PBEsol); by 0.03 eV on average and 0.13 at most with a cutoff of 600 eV and exact projectors (9 holes, in r²SCAN). Between our thin slabs of one compound, the distance of the substrate's own lines from each other varies by up to about 0.4 eV (0.7 in SrTiO₃). No shift of a surface species from a free molecule was checked against measurements, and such a one also has the error of the face's vacuum level. The lines are for this coverage, and include the field of the species in the other cells. In three PBEsol tests outside metals, a quarter of the coverage moved a line by 0.14 to 0.37 eV, or 14 to 27% of the species' change to the vacuum level. A line also depends on its structure: bonds 0.02 Å shorter moved one molecule's Hf 4f by 0.22 eV.", "substrate": {"about": "Its own lines are of a hole on one atom near the clean slab's middle, which is only 4 Å under its outermost atoms, moved by their initial-state shifts to the mean of that element's atoms there.", "binding_energy_eV": {"Ga 2p3/2": {"r²SCAN": 1121.82, "HSE06": 1121.84, "PBEsol": 1121.66}, "As 3d5/2": {"r²SCAN": 45.7, "HSE06": 45.74, "PBEsol": 45.76}}, "electronic_permittivity_in_the_slab's_middle_in_r²SCAN": 13.3, "change_of_the_vacuum_level_from_the_clean_face's_in_r²SCAN_eV": 0.59}, "lines": [{"line": "W 4f7/2", "atom": "W1", "which_is": "W in F5W, bonded to 5 F, and to As of the surface", "atoms_like_it_with_itself": 1, "bond_lengths_ang": {"F": [1.83, 1.84, 1.87, 1.89, 1.91], "surface As": [2.52]}, "height_over_the_clean_face's_outermost_heavy_atom_ang": 1.7, "doubt": "Its energy was slow to settle, probably as electrons drifted into a level that the hole pulls down. So every functional's value may include some or all of that transfer, and a measured line may be split, or lie higher. ", "binding_energy_eV": {"r²SCAN": 40.22, "HSE06": 40.69, "PBEsol": 39.74}, "shifts": [{"from": "free WF6's W bonded to 6 F", "eV": {"r²SCAN": -5.65, "HSE06": -5.76, "PBEsol": -5.44}, "initial-state_part_in_r²SCAN_eV": -1.38, "final-state_part_in_r²SCAN_eV": -4.27}], "in_r²SCAN": {"bader_charge_without_and_with_the_hole_e": [2.95, 2.6], "species'_gain_of_bader_electrons_with_the_hole": 1.03, "correction_for_the_hole's_images_already_included_eV": 1.98}}, {"line": "F 1s", "atom": "F2", "which_is": "F, bonded to Ga of the surface", "atoms_like_it_with_itself": 1, "bond_lengths_ang": {"surface Ga": [1.77]}, "height_over_the_clean_face's_outermost_heavy_atom_ang": 1.1, "binding_energy_eV": {"r²SCAN": 688.13, "HSE06": 688.03, "PBEsol": 688.15}, "shifts": [{"from": "free WF6's F bonded to W", "eV": {"r²SCAN": -5.27, "HSE06": -5.42, "PBEsol": -5.19}, "initial-state_part_in_r²SCAN_eV": -3.39, "final-state_part_in_r²SCAN_eV": -1.88}], "in_r²SCAN": {"bader_charge_without_and_with_the_hole_e": [-0.73, 0.0], "species'_gain_of_bader_electrons_with_the_hole": 0.17, "correction_for_the_hole's_images_already_included_eV": 2.26}}, {"line": "F 1s", "atom": "F3", "which_is": "F in F5W, bonded to W", "atoms_like_it_with_itself": 1, "bond_lengths_ang": {"W": [1.87]}, "height_over_the_clean_face's_outermost_heavy_atom_ang": 3.0, "doubt": "Its energy was slow to settle, probably as electrons drifted into a level that the hole pulls down. So every functional's value may include some or all of that transfer, and a measured line may be split, or lie higher. ", "binding_energy_eV": {"r²SCAN": 689.46, "HSE06": 689.53, "PBEsol": 689.42}, "shifts": [{"from": "free WF6's F bonded to W", "eV": {"r²SCAN": -3.93, "HSE06": -3.92, "PBEsol": -3.92}, "initial-state_part_in_r²SCAN_eV": -1.23, "final-state_part_in_r²SCAN_eV": -2.7}], "in_r²SCAN": {"bader_charge_without_and_with_the_hole_e": [-0.58, 0.04], "species'_gain_of_bader_electrons_with_the_hole": 0.66, "correction_for_the_hole's_images_already_included_eV": 2.39}}, {"line": "F 1s", "atom": "F4", "which_is": "F in F5W, bonded to W", "atoms_like_it_with_itself": 4, "bond_lengths_ang": {"W": [1.89]}, "height_over_the_clean_face's_outermost_heavy_atom_ang": 1.0, "doubt": "Its energy was slow to settle, probably as electrons drifted into a level that the hole pulls down. So every functional's value may include some or all of that transfer, and a measured line may be split, or lie higher. ", "binding_energy_eV": {"r²SCAN": 690.17, "HSE06": 690.2, "PBEsol": 690.09}, "shifts": [{"from": "free WF6's F bonded to W", "eV": {"r²SCAN": -3.23, "HSE06": -3.25, "PBEsol": -3.25}, "initial-state_part_in_r²SCAN_eV": -0.59, "final-state_part_in_r²SCAN_eV": -2.64}], "in_r²SCAN": {"bader_charge_without_and_with_the_hole_e": [-0.66, -0.01], "species'_gain_of_bader_electrons_with_the_hole": 0.47, "range_of_the_like_atoms'_initial-state_shifts_from_this_one_eV": [-0.27, 0.15], "correction_for_the_hole's_images_already_included_eV": 2.12}}, {"line": "Ga 2p3/2", "atom": "Ga5", "which_is": "surface Ga bonded to 3 As, and to F of the species", "atoms_like_it_with_itself": 1, "bond_lengths_ang": {"As": [2.42, 2.44, 2.62], "species F": [1.77]}, "height_over_the_clean_face's_outermost_heavy_atom_ang": -0.3, "binding_energy_eV": {"r²SCAN": 1121.77, "HSE06": 1121.84, "PBEsol": 1121.59}, "shifts": [{"from": "the substrate's own line", "eV": {"r²SCAN": -0.05, "HSE06": 0.0, "PBEsol": -0.07}, "initial-state_part_in_r²SCAN_eV": -0.55, "final-state_part_in_r²SCAN_eV": 0.5}], "in_r²SCAN": {"bader_charge_without_and_with_the_hole_e": [1.07, 1.09], "correction_for_the_hole's_images_already_included_eV": 2.09}}, {"line": "As 3d5/2", "atom": "As6", "which_is": "surface As bonded to 3 Ga, and to W of the species", "atoms_like_it_with_itself": 1, "bond_lengths_ang": {"Ga": [2.47, 2.49, 2.62], "species W": [2.52]}, "height_over_the_clean_face's_outermost_heavy_atom_ang": -0.3, "doubt": "Its energy was slow to settle, probably as electrons drifted into a level that the hole pulls down. So every functional's value may include some or all of that transfer, and a measured line may be split, or lie higher. ", "binding_energy_eV": {"r²SCAN": 45.91, "HSE06": 46.07, "PBEsol": 45.92}, "shifts": [{"from": "the substrate's own line", "eV": {"r²SCAN": 0.22, "HSE06": 0.33, "PBEsol": 0.16}, "initial-state_part_in_r²SCAN_eV": 0.13, "final-state_part_in_r²SCAN_eV": 0.09}], "in_r²SCAN": {"bader_charge_without_and_with_the_hole_e": [-0.74, -0.78], "correction_for_the_hole's_images_already_included_eV": 2.09}}], "agreement_of_the_functionals": {"shifts_whose_sign_they_agree_on": 5, "shifts_whose_sign_they_disagree_on": 0, "other_shifts_within_0.1_eV_of_zero_in_one_or_more": 1, "their_mean_span": "0.14 eV, or 5% of the shifts' mean size"}, "clean_face's_top_atoms'_binding_energies_in_r²SCAN_eV": ["As bonded to 3 Ga, 0.0 Å deep: 45.49", "Ga bonded to 3 As, 0.7 Å deep: 1122.11"], "structure": {"about": "In Å, with z along the outward normal. The atoms with lines are numbered, and the rest of the species and the slab's nearest atoms follow.", "cell_ang": [[11.98, 0.0, 0.0], [0.0, 11.295, 0.0], [0.0, 0.0, 22.0]], "atoms": ["W1 0.00 0.00 0.00", "F2 1.92 -3.89 -0.60", "F3 -0.16 1.34 1.30", "F4 1.35 1.07 -0.76", "Ga5 2.25 -2.89 -2.02", "As6 0.04 -1.49 -2.04", "F -1.30 -1.00 0.82", "F -1.33 1.07 -0.86", "F 1.31 -0.92 0.89", "As 4.05 -1.30 -1.69", "As 2.04 -4.35 -3.96", "Ga -2.14 -2.59 -2.42", "Ga 0.05 -0.05 -4.07", "Ga -1.92 3.02 -2.33", "Ga 2.02 3.06 -2.33", "As -1.98 1.29 -4.01", "As 2.07 1.29 -3.98"]}, "run_times": ["the ground state of a slab in VASP, in PBEsol and then r²SCAN, with its answer to a field (67 atoms): 1,119 s on 16 vCPUs (Intel Xeon).", "the ground state of a slab in VASP, in PBEsol and then r²SCAN and then HSE06 (67 atoms): 2,282 s on 16 vCPUs (Intel Xeon).", "a core hole of a slab in VASP, in PBEsol and then r²SCAN, 6 runs (67 atoms): 710 to 1,416 s each on 16 vCPUs (AMD EPYC, Intel Xeon).", "a core hole of a slab in VASP, in PBEsol and then r²SCAN and then HSE06, 6 runs (67 atoms): 1,384 to 2,068 s each on 16 vCPUs (AMD EPYC, Intel Xeon)."]}